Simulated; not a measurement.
{"material": "A free film of polar orthorhombic (Pca2₁) ZrO2 with (001) faces, 6 layers of cations thick, at its crystal's own lattice, with 1 × (O replaced by N on the polarisation's positive face and O replaced by F on its negative one) in the cell", "series": ["A free film of polar orthorhombic (Pca2₁) ZrO2 with (001) faces, 6 layers of cations thick, at its crystal's own lattice. What changes is what cancels the polarisation's bound charge.", "A free film of a compound in the phase polar orthorhombic (Pca2₁) with (001) faces, 6 layers of cations thick, at its crystal's own lattice, with 1 × (O replaced by N on the polarisation's positive face and O replaced by F on its negative one) in the cell. What changes is the compound."], "method": "Plane-wave PAW DFT in VASP 6.6.1, with static nuclei and a 600 eV cutoff, on a neutral periodic film of Zr12O22FN with 14 Å of vacuum and a dipole correction. It was cut from the crystal's r²SCAN+rVV10 structure (indexed on a cell of 5.273, 5.062 and 5.085 Å at 90.0°, 90.0° and 90.0°), with a face of 5.062 × 5.273 Å at 90.0°. Energies are on a 2×2 k-mesh that is shifted off Γ. Levels are on a 2×2 one with Γ, which can miss a band's edge, and so are HSE06's energies, as differences from r²SCAN+rVV10's. One-shot HSE06 is HSE06's energy and levels on r²SCAN+rVV10's orbitals, without self-consistency. There is no vibrational energy, substrate or electrode. The learned potential PET-MAD, with an electrostatic term of ours, relaxed 860 arrangements of a face on 1 cut of the crystal, with the inside held, and then 26 whole films. It also relaxed 2 starts made from the forms that like films take at another thickness or strain, in a smaller cell or in a like compound. With steps from PET-MAD, r²SCAN+rVV10 relaxed 2 structures, and this is the lowest that keeps the phase. The others ended +0.06 eV from it. No larger cell was searched, and no other phase unless this film or a like one fell into it. Every atom was free, with no symmetry. The other functionals' values are single points on that structure and on its crystal's. By our own marks, a film keeps its phase if at most a twentieth of its middle layers' bonds break, as few are new, and as vectors they lie within 0.35 Å of the crystal's on average. A bond that moves by over 1.2 Å counts as broken.", "known_errors": ["We have no measured energy for this sort of ending.", "The crystals' ionisation energies in HSE06, one-shot or self-consistent, against 9 from photoemission on oxides and GaN: 7% off on average (our mark is 10%), and 3 are too large in size; the changes between them are 71% off (mark 50%), and 24 of 27 go the right way. This missed our marks.", "A search with twice the effort, from another seed, found a lower form, by over 0.02 J/m², in 3 of 34 films with an ending or moved ions that keep their phase. The largest gain was 0.09 J/m², or 8% of their mean surface energy.", "The records give the forms so found, but a film with no such start may have missed as much.", "In PBEsol, Quantum ESPRESSO's energies for each area differ from VASP's by 1.1% on average, in 82 of our bare films.", "On average over the 319 of our bare ZrO2 films that had both, one-shot HSE06 differs from self-consistent HSE06 by 0.2% in the energy for each area, +0.05 eV (+0.6%) in the ionisation energy and +0.12 eV (+2.4%) in the gap."], "doubts": ["Some of these results are doubtful; see the notes after them."], "thickness_at_the_crystal's_density_nm": 1.53, "r²SCAN+rVV10_phase": "Of the 42 bonds that its middle has as cut, it has broken 0, and it has made 0 new. As vectors they lie 0.07 Å from the crystal's. The coordination there is 6.8. So it keeps its phase.", "energies": {"about": "The film's energy over that of its crystal and the gases, for the area of its two faces, so it's their mean. The cell takes up 1 HF and 1 NH3 and gives off 2 H2O, as free molecules at 0 K.", "surface_energy_J_per_m2": {"r²SCAN+rVV10": 2.42, "r²SCAN": 2.18, "PBEsol": 2.001, "LDA": 2.248, "one-shot HSE06": 2.024, "HSE06": 2.021, "spread_as_percent_of_the_main_value": 17}, "the_compound's_usual_phase": "monoclinic (P2₁/c)", "the_film's_energy_over_that_phase's_crystal_and_the_gases_meV_per_cation": {"r²SCAN+rVV10": 706.6, "r²SCAN": 655.4, "PBEsol": 608.0, "LDA": 664.2, "one-shot HSE06": 624.3, "HSE06": 623.9}, "its_own_crystal's_part_of_that_meV_per_cation": {"r²SCAN+rVV10": 34.8, "r²SCAN": 50.0, "PBEsol": 52.3, "LDA": 40.1, "one-shot HSE06": 62.4, "HSE06": 62.7}, "energy_of_the_change_from_the_bare_film_eV": {"for": "each pair of charges", "r²SCAN+rVV10": 2.324, "r²SCAN": 2.513, "PBEsol": 2.093, "LDA": 1.835, "one-shot HSE06": 2.491, "HSE06": 2.483, "methods_agree_on_the_sign": "yes"}}, "r²SCAN+rVV10_stress": {"about": "The film's stress beyond its crystal's, as the mean of its two faces. It's positive where a face would shrink, and x is along the cell's first axis.", "surface_stress_N_per_m": {"xx": -0.31, "yy": -1.15, "xy": 0.4}}, "r²SCAN+rVV10_polarisation": {"the_crystal's_bound_charge_by_formal_charges": "0.91 e on each face of the cell (55 μC/cm²), positive on the bottom", "opposite_charge_of_the_moved_ions_e": 1, "cations'_mean_shift_against_the_anions_along_x_y_and_the_normal_A": {"in_the_crystal": [0.0, 0.0, -0.289], "in_the_film's_middle": [0.003, -0.003, -0.313]}, "about_that_shift": "The film's is the crystal's, plus the mean change in each middle cation's offset from the centre of the 8 anions that are its nearest in the unstrained crystal.", "that_shift_in_the_middle_along_the_crystal's_as_percent_of_it": 108}, "levels_eV": {"the_top's_vacuum_over_the_bottom's": {"r²SCAN+rVV10": -0.48, "r²SCAN": -0.48, "PBEsol": -0.41, "LDA": -0.41, "HSE06": -0.63}, "about_the_edges": "Against the vacuum beside each face. The film's own edges are its last filled and first empty levels, wherever in the film they lie. The crystal's edges are those of the bulk, placed by the mean potential at the middle layers' cations, so they leave out surface states and confinement.", "the_film's_own_edges": {"r²SCAN+rVV10": {"top": {"ionisation_energy": 6.95, "electron_affinity": 3.58}, "bottom": {"ionisation_energy": 7.46, "electron_affinity": 4.09}, "gap": 3.37}, "one-shot HSE06": {"top": {"ionisation_energy": 7.55, "electron_affinity": 3.18}, "bottom": {"ionisation_energy": 8.06, "electron_affinity": 3.69}, "gap": 4.37}, "HSE06": {"top": {"ionisation_energy": 7.46, "electron_affinity": 3.16}, "bottom": {"ionisation_energy": 8.09, "electron_affinity": 3.79}, "gap": 4.3}}, "the_crystal's_edges": {"r²SCAN+rVV10": {"top": {"ionisation_energy": 7.61, "electron_affinity": 3.23}, "bottom": {"ionisation_energy": 8.12, "electron_affinity": 3.74}, "gap": 4.38}, "one-shot HSE06": {"top": {"ionisation_energy": 8.36, "electron_affinity": 2.75}, "bottom": {"ionisation_energy": 8.86, "electron_affinity": 3.26}, "gap": 5.61}, "HSE06": {"top": {"ionisation_energy": 8.32, "electron_affinity": 2.81}, "bottom": {"ionisation_energy": 8.95, "electron_affinity": 3.44}, "gap": 5.51}}}, "r²SCAN+rVV10_structure": {"about": "Coordinations are Hoppe's effective ones, with their weighted bond lengths. An anion's charge is Bader's, with its hydrogens'. A face's anions are those down to 1.2 Å under its outer layer of cations.", "space_group_within_0.05_A": "P1", "its_cut_leaves_two_like_faces": false, "the_crystal": {"coordination": 6.8, "bond_A": 2.148, "bader_charge_e": 2.68, "anions": ["4 O on 3 cations at 2.12 Å, -1.33 e", "4 O on 4 cations at 2.19 Å, -1.35 e"]}, "layers_of_cations_from_the_top": {"coordination": [5.7, 6.6, 6.8, 6.7, 6.7, 5.1], "bond_A": [2.101, 2.149, 2.149, 2.15, 2.146, 2.084], "bader_charge_e": [2.65, 2.68, 2.68, 2.67, 2.6, 2.52]}, "spacings_between_them_A": [2.516, 2.556, 2.522, 2.584, 2.211], "their_changes_from_the_crystal's_percent": [-1.0, 0.5, -0.8, 1.6, -13.0], "each_face's_anions_and_any_foreign_ones_inside": {"top": ["1 F on 2 cations at 2.15 Å, -0.77 e", "1 O on 2 cations at 1.99 Å, -1.20 e", "2 O on 3 cations at 2.18 Å, -1.35 e"], "bottom": ["2 O on 2 cations at 1.98 Å, -1.22 e", "2 O on 4 cations at 2.21 Å, -1.38 e"], "inside": ["1 N on 4 cations at 2.12 Å, -1.66 e"]}, "cell_A": [[5.062, 0.0, 0.0], [0.0, 5.273, 0.0], [0.0, 0.0, 28.7]], "fractional_positions": {"F": "0.4714 0.2787 0.7569", "O": "0.5063 0.7812 0.7532; 0.9272 0.3685 0.6942; 0.0567 0.8622 0.6915; 0.4551 0.2355 0.6695; 0.5341 0.7385 0.6665; 0.0759 0.6293 0.6021; 0.9249 0.1295 0.6020; 0.4621 0.2665 0.5814; 0.5404 0.7671 0.5804; 0.0760 0.8714 0.5142; 0.9267 0.3727 0.5140; 0.5417 0.7356 0.4923; 0.4597 0.2360 0.4922; 0.9216 0.1271 0.4266; 0.0787 0.6281 0.4256; 0.5444 0.7633 0.4036; 0.4559 0.2636 0.4027; 0.0108 0.8131 0.3352; 0.5131 0.7867 0.3118; 0.4864 0.2835 0.3097; 0.0856 0.7256 0.2482; 0.9206 0.2278 0.2431", "Zr": "0.7023 0.0161 0.7130; 0.2915 0.5454 0.7128; 0.7449 0.4639 0.6263; 0.2638 0.9704 0.6241; 0.2727 0.5312 0.5364; 0.7303 0.0317 0.5359; 0.2635 0.9665 0.4484; 0.7387 0.4694 0.4481; 0.7107 0.0497 0.3586; 0.2860 0.5416 0.3579; 0.1780 0.0435 0.2818; 0.8131 0.5267 0.2806", "N": "0.9879 0.3100 0.3328"}}, "notes_on_the_results": {"doubts": ["The bare film leaves this phase, so the energy of the change from it includes that, and is only rough. "]}, "run_times": ["a crystal's r²SCAN+rVV10 relaxation in VASP, with steps from PET-MAD, 2 runs (12 atoms): 274 to 1,361 s each on 16 vCPUs (AMD EPYC).", "a search of the faces with the learned potential PET-MAD, 5 runs (36 atoms): 212 to 636 s each on 16 vCPUs (AMD EPYC, Intel Xeon).", "a film's r²SCAN+rVV10 relaxation in VASP, with steps from PET-MAD, 14 runs (36 atoms): 611 to 2,523 s each on 16 vCPUs (AMD EPYC, Intel Xeon).", "relaxations with the learned potential PET-MAD, 3 runs (36 atoms): 27 to 82 s each on 8 vCPUs (AMD EPYC, Intel Xeon).", "a film's single points in VASP, in r²SCAN+rVV10, r²SCAN, PBEsol and the LDA, with Bader's charges by critic2, 2 runs (36 atoms): 558 to 682 s each on 16 vCPUs (AMD EPYC).", "a film's one-shot HSE06 single point in VASP, after one in r²SCAN+rVV10, 2 runs (36 atoms): 393 to 428 s each on 16 vCPUs (AMD EPYC).", "a film's HSE06 single point in VASP, after one in r²SCAN+rVV10, 2 runs (36 atoms): 1,775 to 1,813 s each on 32 vCPUs (AMD EPYC).", "a crystal's single points in VASP, in r²SCAN+rVV10, r²SCAN, PBEsol and the LDA, with Bader's charges by critic2 (12 atoms): 222 s on 8 vCPUs (AMD EPYC).", "a crystal's one-shot HSE06 single point in VASP, after one in r²SCAN+rVV10, 3 runs (12 atoms): 152 to 197 s each on 8 vCPUs (AMD EPYC).", "a crystal's HSE06 single point in VASP, after one in r²SCAN+rVV10 (12 atoms): 718 s on 16 vCPUs (AMD EPYC).", "a crystal's single points in VASP, in r²SCAN+rVV10, r²SCAN, PBEsol and the LDA, with Bader's charges by critic2, 2 runs (12 atoms): 179 to 240 s each on 16 vCPUs (AMD EPYC).", "a crystal's HSE06 single point in VASP, after one in r²SCAN+rVV10, 2 runs (12 atoms): 1,148 to 1,197 s each on 32 vCPUs (AMD EPYC).", "a molecule's r²SCAN+rVV10 relaxation in VASP, and its single points in the other functionals, 3 runs (2 to 4 atoms): 344 to 496 s each on 16 vCPUs (AMD EPYC, Intel Xeon)."]}